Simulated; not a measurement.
{"formula": "K3TlI4", "space_group": "I4/mmm", "property": "effective masses", "method": {"name": "r²SCAN+rVV10 without spin–orbit coupling or phonons, as the bare bands' conductivity masses, averaged over each edge's carriers at 300 K", "program": "The DFT code and BoltzTraP2 26.3.1", "known_error": "Without spin–orbit coupling, masses in compounds of Tl, Pb, Bi, Po or At can be far off, and in our tests on two lead chalcogenides were about four times the measured ones or more."}, "notes": ["A carrier's mass is the harmonic mean over directions.", "The distance to the next band is the least at one k-point, among the states within 0.1 eV of the edge.", "Spin–orbit coupling on its heavy atoms can change the masses markedly.", "Values are capped at 50 mₑ. A heavier mass is only rough, and the interpolation's noise can make it far too light.", "Coordinates of k are in the reciprocal axes of the conventional cell.", "The remaining notes are on the crystal's structure and ground state.", "Without spin–orbit coupling, the gap in r²SCAN+rVV10 of a halide of Tl or Pb is typically about 10% too narrow.", "With spin–orbit coupling a gap in r²SCAN+rVV10 is usually too narrow, so it needn't be nearer the real one than the gap without."], "structure": {"cell": {"a": 6.99, "c": 13.997}, "sites": [["K", "2a", 0, 0, 0], ["K", "4d", 0, 0.5, 0.25], ["Tl", "2b", 0, 0, 0.5], ["I", "4c", 0, 0.5, 0], ["I", "4e", 0, 0, 0.2497]], "relaxed_in": "r²SCAN+rVV10", "starting_structure": "a calculated one from the Alexandria database"}, "values": {"electron_mass_mₑ": 0.42, "electron_masses_by_direction_mₑ": {"in the ab plane": 0.31, "along c": 1.8}, "electron_density_of_states_mass_mₑ": 0.8, "effective_density_of_conduction_states_at_300_K_per_cm3": 1.8e+19, "conduction_bottom_at": "zone-boundary point k = (0.5, 0.5, 0)", "distance_to_the_next_conduction_band_eV": 0.06, "hole_mass_mₑ": 0.57, "hole_masses_by_direction_mₑ": {"in the ab plane": 0.38, "along c": "over 50"}, "hole_density_of_states_mass_mₑ": 1.7, "effective_density_of_valence_states_at_300_K_per_cm3": 5.3e+19, "valence_top_at": "zone-boundary point k = (0.5, 0.5, 0.5)", "distance_to_the_next_valence_band_eV": 0.94}, "ground_state": {"method": "r²SCAN+rVV10", "program": "dft", "energy_above_hull_meV_per_atom": 5, "magnetic_order": "none"}, "notes_on_the_results": {"notes": ["The valence band comes within 0.02 eV of its top at the zone-boundary point k = (0.5, 0.5, 0) too.", "Holes, whose edge lies at the zone-boundary point k = (0.5, 0.5, 0.5): 0.38 mₑ in the ab plane and 1800 along c, with a harmonic mean of 0.57. Their band comes within 0.02 eV of that edge at the zone-boundary point k = (0.5, 0.5, 0), where the gap counts as direct. Their density-of-states mass, with all bands and valleys, is 1.65 mₑ. At the edge's own wavevector, the next band lies 1.04 eV lower. Among the states within 0.1 eV of the edge, that vertical distance falls to about 0.94 eV."]}, "run_times": {"this_property": ["r²SCAN+rVV10 single point with band energies (8 atoms, 32 k-points, bands at 20 k-points): 12 s on 4 vCPUs (Intel Xeon).", "r²SCAN+rVV10 single point with band energies, 5 runs (8 atoms, 32 k-points): from 8 s (bands at 248 k-points) to 17 s (bands at 320 k-points) on 16 vCPUs, summing to 57 s.", "BoltzTraP2, band interpolation and Boltzmann transport (8 atoms, 3 bands, 589 irreducible k-points): 8 s on 4 vCPUs (Intel Xeon).", "Together these used 17 vCPU-minutes."]}}